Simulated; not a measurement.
{"formula": "Cs2NaVO4", "space_group": "P2_1/m", "property": "Seebeck coefficient against doping and temperature", "of": {"carriers": "holes"}, "method": {"name": "Boltzmann equation at a constant relaxation time, on r²SCAN's bands with spin–orbit coupling", "program": "The DFT code and BoltzTraP2 26.3.1", "known_error": "In our only tests with gaps over 1 eV in r²SCAN, on three oxides and TiCoSb, whose gaps reach 2.2 eV, it fell short of all 14 measured coefficients, typically by a third. Our checks add no k-points between the lines that a note describes, so a value can occasionally be off by several times what they show, above all where many bands cross near an edge, as in a supercell."}, "notes": ["Each mass is that of one parabolic band with as many holes and the same conductivity or Seebeck coefficient.", "The values without an axis are for grains of all orientations side by side. In so low a symmetry the axes are the conductivity's principal ones, which are found anew at each doping and temperature.", "While one sign of carrier conducts, the coefficient depends on how the relaxation time changes with energy, and not on its length. The second set of values has scattering in proportion to the density of states, which in doped crystals missed measurements by more, nearly always falling short, and sometimes had the wrong sign.", "Doping only moves the Fermi level in the static crystal's bands, which is crude at 10²¹ per cm³. Phonon drag and polarons are left out, and whether the crystal can be so doped or so heated isn't calculated.", "The remaining notes are on the crystal's structure and ground state.", "In a chromate or an alkali metal's vanadate, the gap in r²SCAN can be too wide, as four were by 15 to 23% in our tests."], "caution": "Some of these results are doubtful; see the notes after them.", "structure": {"cell": {"a": 6.054, "b": 6.164, "c": 8.32, "beta": 92.99}, "sites": [["Cs", "2e", 0.1545, 0.25, 0.1829], ["Cs", "2e", 0.6996, 0.25, 0.4883], ["Na", "2e", 0.6291, 0.25, 0.9743], ["V", "2e", 0.2063, 0.25, 0.7594], ["O", "2e", 0.1987, 0.25, 0.5538], ["O", "2e", 0.9403, 0.25, 0.8229], ["O", "4f", 0.3462, 0.0251, 0.8328]], "relaxed_in": "r²SCAN", "starting_structure": "a measured one from the Crystallography Open Database"}, "values": {"net_doping_per_cm3": [1e+18, 1e+19, 1e+20, 1e+21], "seebeck_coefficient_microvolt_per_K": {"300 K": [810, 611, 414, 221], "600 K": [872, 673, 475, 277], "900 K": [893, 695, 496, 297]}, "seebeck_coefficient_with_scattering_by_density_of_states_microvolt_per_K": {"300 K": [756, 558, 361, 177], "600 K": [852, 654, 456, 261], "900 K": [887, 688, 490, 292]}, "seebeck_coefficient_by_axis_microvolt_per_K": {"best conducting": {"300 K": [790, 592, 395, 205], "600 K": [872, 674, 476, 280], "900 K": [899, 701, 502, 304]}, "second": {"300 K": [837, 638, 440, 240], "600 K": [866, 667, 469, 268], "900 K": [882, 683, 484, 284]}, "third": {"300 K": [824, 626, 428, 236], "600 K": [885, 687, 488, 290], "900 K": [901, 702, 504, 304]}}, "conductivity_over_relaxation_time_1e18_per_ohm_m_s": {"300 K": [0.0033, 0.032, 0.32, 3.0], "600 K": [0.0022, 0.022, 0.22, 2.2], "900 K": [0.0018, 0.018, 0.18, 1.7]}, "conductivity_over_relaxation_time_by_axis_1e18_per_ohm_m_s": {"best conducting": {"300 K": [0.0054, 0.054, 0.53, 4.7], "600 K": [0.0035, 0.035, 0.35, 3.3], "900 K": [0.0028, 0.028, 0.28, 2.7]}, "second": {"300 K": [0.0032, 0.032, 0.32, 3.2], "600 K": [0.0024, 0.024, 0.24, 2.3], "900 K": [0.0018, 0.018, 0.18, 1.7]}, "third": {"300 K": [0.0011, 0.011, 0.11, 1.0], "600 K": [0.00088, 0.0088, 0.088, 0.86], "900 K": [0.00072, 0.0072, 0.072, 0.71]}}, "fermi_level_below_the_valence_band_top_eV": {"300 K": [-0.19, -0.13, -0.07, 0.0], "600 K": [-0.43, -0.31, -0.19, -0.07], "900 K": [-0.68, -0.5, -0.33, -0.14]}, "conductivity_mass_in_electron_masses": {"300 K": [8.7, 8.7, 8.7, 9.4], "600 K": [13, 13, 13, 13], "900 K": [16, 16, 16, 16]}, "seebeck_mass_in_electron_masses": {"300 K": [12, 12, 12, 12], "600 K": [9.4, 9.4, 9.3, 9.1], "900 K": [7.4, 7.4, 7.4, 7.2]}, "highest_power_factor_over_relaxation_time_1e10_W_per_m_K2_s": {"300 K": 15, "600 K": 17, "900 K": 15}, "doping_at_that_power_factor_per_cm3": {"300 K": 1e+21, "600 K": 1e+21, "900 K": 1e+21}, "seebeck_coefficient_at_that_power_factor_microvolt_per_K": {"300 K": 221, "600 K": 277, "900 K": 297}, "gap_of_these_bands_eV": 4.37}, "ground_state": {"method": "r²SCAN", "program": "dft", "energy_above_hull_meV_per_atom": 0, "magnetic_order": "none"}, "notes_on_the_results": {"notes": ["The holes are so heavy that they may hop rather than move in bands, which the calculation assumes.", "The bands have a gap of 4.37 eV, against a gap of 4.37 eV without spin–orbit coupling.", "Within 0.3 eV of their top, the valence bands have maxima at the zone-boundary point k = (0.5, 0, −0.5) (one valley), at Γ (one valley, 0.03 eV lower), at Γ (one valley, 0.06 eV lower), at the zone-boundary point k = (0, 0, 0.5) (one valley, 0.08 eV lower) and further off at other points. Here k is in the reciprocal axes of the conventional cell. Valleys with a barrier of under 15 meV between them count as one. Where two bands cross, the interpolation can make the crossing look like a valley.", "The sums count the calculated bands' states within 1.2 eV of the band edges, with BoltzTraP2's limit on the Fermi function's argument (fd._FD_XMAX) set to 60. For the second set, our script finds the mean squared velocity at each energy in bins of 0.005 meV, on up to eight randomly shifted k-meshes.", "BoltzTraP2 interpolated the bands from 738 k-points that symmetry leaves distinct, and misses further points near the edges by about 1 meV. The crystal's lattice planes lie up to 8.3 Å apart, so each k-point near a band edge was put on a line of 16 across the zone, at right angles to those planes. As a check, the sums were repeated with lines of half as many, and with a Fourier series that is smoother from one line to the next, each time with other random shifts. That changes the given tables of Seebeck coefficients and conductivities by 2% or less, with a coefficient's size taken as at least 86 μV/K and at most 500.", "The highest power factor is sought among the dopings of 10¹⁷ to 10²¹ per cm³ that give the coefficient the carriers' own sign, and leave the Fermi level within 0.5 eV of the gap. At 300, 600 and 900 K it is still rising at one of those limits."]}, "run_times": {"this_property": ["r²SCAN+SOC single point with band energies, 2 runs (16 atoms, 36 k-points): 26 s (bands at 42 k-points) and 69 s (bands at 106 k-points) on 16 vCPUs (Intel Xeon).", "r²SCAN+SOC single point with band energies, 3 runs (16 atoms, 36 k-points, bands at 212 k-points): 50 s to 3.6 min each on 16 vCPUs (Intel Xeon), summing to 5.3 min.", "BoltzTraP2, band interpolation and Boltzmann transport, 3 runs (16 atoms, 18 bands): from 20 s (378 irreducible k-points) to 22 s (738 irreducible k-points) on 4 vCPUs (Intel Xeon), summing to 62 s.", "BoltzTraP2, band interpolation and search for valleys (16 atoms, 18 bands, 108 irreducible k-points): 2 s on 4 vCPUs (AMD EPYC).", "Together these used 1.9 vCPU-hours."]}}